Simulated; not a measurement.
{"formula": "BaMoO4", "space_group": "I4_1/amd", "property": "infrared spectrum", "method": {"name": "r²SCAN, from the harmonic vibrations at Γ and the Born charges", "program": "dft", "known_error": "In our tests of r²SCAN on 200 measured infrared and Raman lines of 41 crystals, half of the frequencies were within 1.6% and nine in ten within 7%, soft ones worst, but no intensity was compared with a measurement."}, "notes": ["By symmetry, the optical modes are 2A1g + 4B1g + B2g + 5Eg, seen in Raman spectra alone; 3A2u + 4Eu, seen in infrared spectra alone; and A1u + A2g + B1u + 2B2u, seen in neither.", "Only a few kinds of bond are examined in naming a mode's motion, so it may also stretch others.", "The lines are at their harmonic, transverse frequencies. Stability away from Γ wasn't calculated. Intensities are areas, averaged over directions and for a mole of the formula as it's written. A relative one has the largest as 100, and is null where symmetry forbids the line. Brackets give the direction of the field that is absorbed. Only the main shares of the kinetic energy are given.", "The remaining notes are on the crystal's structure and ground state.", "In a wide-gap oxide of Ti, V, Nb, Ta, Mo or W, the gap in r²SCAN is typically 0 to 15% below the measured edge of absorption, by our tests."], "caution": "The crystal's structure or ground state is in some doubt; see the notes after the results.", "values": {"infrared_active_lines": 7, "strongest_line_cm-1": 825, "its_intensity_km_per_mol": 1870, "total_intensity_km_per_mol": 3539, "highest_polar_longitudinal_frequency_cm-1": 926, "lines": [{"frequency_cm-1": 56, "symmetry": "B1u", "relative_intensity": null, "raman_active": false, "kinetic_energy": "O 100%", "motion": "turns MoO₄ groups"}, {"frequency_cm-1": 66, "symmetry": "Eg", "relative_intensity": null, "raman_active": true, "kinetic_energy": "Mo 42%, Ba 30%, O 28%", "motion": "shifts MoO₄ groups"}, {"frequency_cm-1": 80, "symmetry": "B1g", "relative_intensity": null, "raman_active": true, "kinetic_energy": "Ba 54%, Mo 29%, O 17%"}, {"frequency_cm-1": 103, "symmetry": "Eg", "relative_intensity": null, "raman_active": true, "kinetic_energy": "Ba 51%, O 44%"}, {"frequency_cm-1": 111, "symmetry": "A2g", "relative_intensity": null, "raman_active": false, "kinetic_energy": "O 100%", "motion": "turns MoO₄ groups"}, {"frequency_cm-1": 111, "symmetry": "Eu (⊥ c)", "relative_intensity": 7, "raman_active": false, "kinetic_energy": "Ba 46%, Mo 27%, O 26%"}, {"frequency_cm-1": 140, "symmetry": "B1g", "relative_intensity": null, "raman_active": true, "kinetic_energy": "Ba 46%, Mo 29%, O 25%"}, {"frequency_cm-1": 149, "symmetry": "A2u (∥ c)", "relative_intensity": 12, "raman_active": false, "kinetic_energy": "Ba 53%, O 27%, Mo 20%"}, {"frequency_cm-1": 154, "symmetry": "Eg", "relative_intensity": null, "raman_active": true, "kinetic_energy": "O 63%, Ba 19%, Mo 19%", "motion": "turns MoO₄ groups"}, {"frequency_cm-1": 176, "symmetry": "Eu (⊥ c)", "relative_intensity": 3, "raman_active": false, "kinetic_energy": "O 90%", "motion": "turns MoO₄ groups"}, {"frequency_cm-1": 277, "symmetry": "B2g", "relative_intensity": null, "raman_active": true, "kinetic_energy": "O 100%", "motion": "bends MoO₄ groups"}, {"frequency_cm-1": 290, "symmetry": "Eu (⊥ c)", "relative_intensity": 3, "raman_active": false, "kinetic_energy": "O 82%, Mo 17%", "motion": "bends MoO₄ groups"}, {"frequency_cm-1": 315, "symmetry": "A1u", "relative_intensity": null, "raman_active": false, "kinetic_energy": "O 100%", "motion": "bends MoO₄ groups"}, {"frequency_cm-1": 329, "symmetry": "A1g", "relative_intensity": null, "raman_active": true, "kinetic_energy": "O 100%", "motion": "bends MoO₄ groups"}, {"frequency_cm-1": 331, "symmetry": "Eg", "relative_intensity": null, "raman_active": true, "kinetic_energy": "O 87%", "motion": "bends MoO₄ groups"}, {"frequency_cm-1": 350, "symmetry": "A2u (∥ c)", "relative_intensity": 3, "raman_active": false, "kinetic_energy": "O 74%, Mo 25%", "motion": "bends MoO₄ groups"}, {"frequency_cm-1": 366, "symmetry": "B2u", "relative_intensity": null, "raman_active": false, "kinetic_energy": "O 100%", "motion": "bends MoO₄ groups"}, {"frequency_cm-1": 381, "symmetry": "B1g", "relative_intensity": null, "raman_active": true, "kinetic_energy": "O 80%, Mo 20%", "motion": "bends MoO₄ groups"}, {"frequency_cm-1": 822, "symmetry": "B1g", "relative_intensity": null, "raman_active": true, "kinetic_energy": "O 78%, Mo 22%", "motion": "stretches Mo–O antisymmetrically"}, {"frequency_cm-1": 825, "symmetry": "Eu (⊥ c)", "relative_intensity": 100, "raman_active": false, "kinetic_energy": "O 80%, Mo 20%", "motion": "stretches Mo–O antisymmetrically"}, {"frequency_cm-1": 835, "symmetry": "A2u (∥ c)", "relative_intensity": 61, "raman_active": false, "kinetic_energy": "O 77%, Mo 23%", "motion": "stretches Mo–O antisymmetrically"}, {"frequency_cm-1": 835, "symmetry": "Eg", "relative_intensity": null, "raman_active": true, "kinetic_energy": "O 79%, Mo 21%", "motion": "stretches Mo–O antisymmetrically"}, {"frequency_cm-1": 921, "symmetry": "B2u", "relative_intensity": null, "raman_active": false, "kinetic_energy": "O 100%", "motion": "stretches Mo–O symmetrically"}, {"frequency_cm-1": 924, "symmetry": "A1g", "relative_intensity": null, "raman_active": true, "kinetic_energy": "O 100%", "motion": "stretches Mo–O symmetrically"}]}, "structure": {"origin_choice": 2, "cell": {"a": 8.018, "c": 7.14}, "sites": [["Ba", "4a", 0, 0.75, 0.125], ["Mo", "4b", 0, 0.25, 0.375], ["O", "16h", 0, 0.076, 0.2227]], "relaxed_in": "r²SCAN", "starting_structure": "a calculated one from the Open Quantum Materials Database"}, "ground_state": {"method": "r²SCAN", "program": "dft", "energy_above_hull_meV_per_atom": 35, "magnetic_order": "none"}, "notes_on_the_results": {"notes": ["The Born charges, as means over directions and each element's atoms, are 2.97 for Ba, 3.64 for Mo and −1.65 for O. A line's dipole needn't follow from the mean Born charges, since their principal values run from −3.24 to −0.65 for O.", "The remaining notes are on the crystal's structure and ground state.", "The crystal lies 35 meV per atom above another structure of this formula, a measured one (COD 2300459) in space group I4_1/a."]}, "run_times": {"this_property": ["r²SCAN DFPT Γ-point phonons, permittivity and Born charges with their ground state (12 atoms, 45 k-points, further k-points of its own for the field's response): 12 s on 16 vCPUs (AMD EPYC)."]}}